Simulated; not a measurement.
{"property": "capture of carriers at a defect's level", "host": "diamond", "formula": "C", "space_group": "Fd-3m", "defect": "As on a site of C next to S on a site of C", "symbol": "As_C–S_C", "level": "(+3/+2)", "series": ["Capture at the levels of As_C–S_C in diamond", "Capture at the (+3/+2) level of As_C in diamond, alone and with a neighbouring defect", "Capture at the (+3/+2) level of S_C in diamond, alone and with a neighbouring defect"], "method": "Every value is calculated by DFT, and not measured, in our plane-wave PAW DFT code. Each is under its method's name: the screened hybrid HSE06; DD-r²SCAN, which is r²SCAN with a share of 1/ε∞ = 0.173 of unscreened exact exchange; the middle-range hybrid HISS; or plain r²SCAN, whose gap is too narrow. The cell has 216 sites, on r²SCAN's lattice, with a shifted 2×2×2 k-mesh and smooth cutoffs centred on 390 eV (HSE06, DD-r²SCAN, HISS and r²SCAN). Each charge's start came from a search of many sites, shapes and spins in r²SCAN and HSE06, on an earlier build. HSE06 relaxed those starts. To find two states that a downhill path joins, one charge's structure is then given the other charge and relaxed. Each method relaxed both states at those spins, and followed each along the line through the minima, with closed shells kept unpolarised. Lower electronic states were searched for at both minima's structures, and not at the other points. The points take a looser SCF tolerance than the default, which moved a test's energy by under 0.2 meV. Where the carrier leaves its orbital on the defect, the difference of the two curves is extended as a straight line. Levels have Kumagai and Oba's correction (Phys. Rev. B 89, 195205), and count from that method's own band edges. Cross-sections follow Alkauskas, Yan and Van de Walle (Phys. Rev. B 90, 075202), on each method's anharmonic curves. All take HSE06's electron–phonon coupling with the bands within 26 meV of the edge, uncorrected for the cell's charge, and a point charge's Sommerfeld factor at HSE06's harmonic mean mass. That analysis is by our own code. There is no spin–orbit coupling, dispersion term, vibrational entropy or narrowing of the gap by vibrations.", "lab_check": {"result": "This kind missed most of the marks that were set before it was compared with measurements. Only its levels passed. The figures are HSE06's, mostly for Si, Ge and GaN, and no gate oxide or silicon nitride was checked.", "levels": "Passed in HSE06 and DD-r²SCAN, and missed in the other two. 55 of 57 were found, and missed by 0.13 eV on average (10% of the gap), and by up to 0.67. DD-r²SCAN's missed by 0.13, HISS's by 0.18 and r²SCAN's by 0.28. Differences within a host missed by 0.14 eV, which is 90% of their mean size, though those over 0.2 eV had the right sign in 93% of pairs. The only three in oxides (Ga₂O₃ and ZnO) were all about 0.4 eV too shallow (34 to 71% of their depth). HSE06's gaps of GaN and AlN are 8% too narrow, and the other hybrids' 5 to 16% too wide. Oxides' gaps may be further off.", "relaxation_energies": "Missed. 20 were too large by 0.17 eV on average (53% of the measured mean), as an offset and not a factor, and the other hybrids' were larger still. In GaN about 0.07 eV of that comes from how the measured ones are defined. Changes within a host were good to 28%, and those over 0.1 eV had the right sign in 96% of pairs. Ten phonon energies were 37% too low, largely as they leave out the ions beyond the cell.", "light": "Missed. All 16 energies were too low, by 0.45 eV on average (17%; DD-r²SCAN's missed by 12% and HISS's by 11%) and by up to 1.3 in ZnO, though changes over 0.2 eV within a host all had the right sign. Ten widths in GaN were within 11% on average, but their order was unreliable.", "cross_sections": "Missed badly. 30 of 44 got a value. The 16 that release under three times their relaxation energy were off by a median factor of 10, and by up to 10⁵. The other 14 were off by a median factor of about 6,000, and by up to 10¹⁰ or more, nearly all too low, as were all 7 at attractive centres.", "barriers": "Missed. The cross-sections' own had a value for only 11, which missed by 0.02 eV on average, or as much as their size. Of the 16 classical barriers on the curves, 8 were under 0.1 eV, and the rest were 0.12 to 2.3 eV. So a high barrier or a small cross-section here doesn't show that the real capture is slow."}, "known_error": "A random sample, of 69 levels of 25 defects, was repeated in HSE06 in a cell about twice as large, at one k-point. In gaps over 2 eV the levels moved by 0.3% of the gap on average, the relaxation energies by 1.5% of their mean and the barriers by 5% of theirs. In narrower gaps those were 1.3%, 7% and 27%, the last mostly in a few cases. Cross-sections typically moved under twofold, but at worst by over 10⁵ (in Ge). By the later, fuller set of those repeats, about one in nine distances between the minima, and one in seven Huang–Rhys factors, moved by 10% or more. Searching 26 crossings in all coordinates changed their barriers by about 20% of their mean, and lowered 5 by over 0.1 eV. In a small cell, VASP's HSE06 repeated 172 sums of the two relaxation energies to 0.3% of their mean in the wider gaps, and to 0.5% in the narrower. In one more it ended in another electronic state, and was 55% higher. A barrier that rests on an extended curve is rough. Searching 61 defects again, with three times the random moves, found a lower state at 7 of their 183 stable charges (4%).", "definitions": "Q is the mass-weighted distance along the straight line from the higher charge's minimum (x = 0) to the lower's (x = 1). A charge's relaxation energy is its energy at the other's structure above its own minimum. Its phonon energy is from the cell's curvature along Q about that minimum, and its Huang–Rhys factor counts the phonons in its relaxation. A barrier on the curves is the least classical energy at which the two states meet, with the carrier at its band's edge. Tunnelling or a crossing off the line can make a real activation energy far lower, and a repulsive centre's field adds to it. Marcus's is (released − λ)²/4λ, for the mean relaxation energy λ, where the two are within twofold. A capture is inverted if it releases more than the final charge's relaxation energy. Light's energies are vertical ones, between the level and that band's edge. They're given where they lie in the gap and both charges keep the carrier on the defect, and don't show that it glows. A width is at half height, for a Gaussian. It takes one vibration along the line for all those in the cell, and so is narrower than they would give wherever soft and stiff ones both take part. A cross-section is for direct capture by many phonons alone, into one final structure, and is the coefficient over √(3kT/m), with the density-of-states mass. It leaves out capture through excited or hydrogen-like states, other vibrations, Auger capture and light, so a real one can be far larger. The carrier is taken to be in its band, though many oxides trap holes by themselves. A host's atom between the sites, with an empty site beside it, has sometimes just swung aside by about 1 Å, with its bonds whole. A small v is a vacancy.", "notes_with_values_in_HSE06_unless_they_name_another_method": ["Some of these results are doubtful; see the notes after them."], "band_gap_eV": {"HSE06": 5.29, "DD-r²SCAN": 5.59, "HISS": 6.02, "r²SCAN": 4.36}, "level_above_valence_band_eV": {"HSE06": 0.79, "DD-r²SCAN": 0.87, "HISS": 1.15, "r²SCAN": 0.26}, "distance_between_the_minima_u½Å": {"HSE06": 1.85, "DD-r²SCAN": 1.79, "HISS": 1.79, "r²SCAN": 1.78}, "longest_move_of_an_atom_Å": {"HSE06": 0.2, "DD-r²SCAN": 0.19, "HISS": 0.19, "r²SCAN": 0.19}, "states": [{"charge": 3, "net_spin_μB": 0, "structure_in_HSE06": "One As lies on a 4-fold site of C, with 3 C at 1.75 Å and 1 S at 2.01 Å. One S lies on a 4-fold site of C, with 3 C at 1.68 Å and 1 As at 2.01 Å. Those two atoms are 2.01 Å apart.", "relaxation_energy_eV": {"HSE06": 0.64, "DD-r²SCAN": 0.65, "HISS": 0.67, "r²SCAN": 0.61}, "phonon_energy_meV": {"HSE06": 41, "DD-r²SCAN": 43, "HISS": 43, "r²SCAN": 42}, "Huang_Rhys_factor": {"HSE06": 15.0, "DD-r²SCAN": 15.0, "HISS": 15.0, "r²SCAN": 15.0}}, {"charge": 2, "net_spin_μB": 1, "structure_in_HSE06": "One As lies on a 4-fold site of C, with 3 C at 1.76 Å and 1 S at 2.05 Å. One S lies 0.42 Å from a 4-fold site of C, with 3 C at 1.69 Å and 1 As at 2.05 Å. Those two atoms are 2.05 Å apart.", "relaxation_energy_eV": {"HSE06": 0.75, "DD-r²SCAN": 0.75, "HISS": 0.78, "r²SCAN": 0.71}, "phonon_energy_meV": {"HSE06": 44, "DD-r²SCAN": 46, "HISS": 46, "r²SCAN": 45}, "Huang_Rhys_factor": {"HSE06": 17.0, "DD-r²SCAN": 16.0, "HISS": 17.0, "r²SCAN": 16.0}}], "electron_capture": {"reaction": "As_C–S_C(+3) + e⁻ → As_C–S_C(+2)", "centre": "attractive", "energy_released_eV": {"HSE06": 4.5, "DD-r²SCAN": 4.71, "HISS": 4.87, "r²SCAN": 4.1}, "barrier_rests_on_an_extended_curve_in": "HSE06, DD-r²SCAN, HISS and r²SCAN", "barrier_on_the_curves_eV": {"HSE06": "over 2.5", "DD-r²SCAN": "over 2.5", "HISS": "over 2.5", "r²SCAN": "over 2.5"}, "Marcus's_barrier_eV": {"HSE06": "over 2.5", "DD-r²SCAN": "over 2.5", "HISS": "over 2.5", "r²SCAN": "over 2.5"}, "emitted_light_eV": {"HSE06": 3.75, "DD-r²SCAN": 3.96, "HISS": 4.09, "r²SCAN": 3.39}, "its_width_at_0_K_eV": {"HSE06": 0.4, "DD-r²SCAN": 0.41, "HISS": 0.43, "r²SCAN": 0.39}, "absorbed_light_that_frees_the_carrier_eV": {"HSE06": 5.14, "DD-r²SCAN": 5.36, "HISS": 5.54}, "doubts_on_the_cross_section": "In HSE06 the capture releases over three times its relaxation energy, where one vibration gives far too little, and other routes usually take over. An attractive centre often captures much faster through its hydrogen-like states.", "direct_multiphonon_cross_section_at_300_K_cm²": {"HSE06": "under 1e-24", "DD-r²SCAN": "under 1e-24", "HISS": "under 1e-24", "r²SCAN": "under 1e-24"}, "in_HSE06": {"coupling_eV_per_u½Å": 0.079, "coupling_taken_at": "As_C–S_C(+2)", "Sommerfeld_factor_at_300_K": 52.0}}, "hole_capture": {"reaction": "As_C–S_C(+2) + h⁺ → As_C–S_C(+3)", "centre": "repulsive", "energy_released_eV": {"HSE06": 0.79, "DD-r²SCAN": 0.87, "HISS": 1.15, "r²SCAN": 0.26}, "barrier_on_the_curves_eV": {"HSE06": 0.01, "DD-r²SCAN": 0.03, "r²SCAN": 0.06}, "Marcus's_barrier_eV": {"HSE06": 0.0, "DD-r²SCAN": 0.01, "HISS": 0.06, "r²SCAN": 0.06}, "emitted_light_eV": {"HSE06": 0.16, "DD-r²SCAN": 0.23, "HISS": 0.48}, "its_width_at_0_K_eV": {"HISS": 0.36}, "absorbed_light_that_frees_the_carrier_eV": {"HSE06": 1.54, "DD-r²SCAN": 1.63, "HISS": 1.93, "r²SCAN": 0.97}, "doubts_on_the_cross_section": "A point charge overstates the repulsion of so heavy or weakly screened a carrier.", "direct_multiphonon_cross_section_at_300_K_cm²": {"HSE06": 1.5e-20, "DD-r²SCAN": 9.8e-21, "HISS": 9.1e-22, "r²SCAN": 1.2e-21}, "its_range_among_the_hybrids_in_decades": 1.2, "in_HSE06": {"coupling_eV_per_u½Å": 0.029, "coupling_taken_at": "As_C–S_C(+3)", "Sommerfeld_factor_at_300_K": 3.5e-06, "coefficient_at_300_K_cm³_per_s": 2.3e-13, "cross_section_cm²": {"150 K": 3.3e-22, "450 K": 8.7e-20}, "its_activation_energy_near_300_K_eV": 0.12}}, "agreement_between_methods": {"the_level_lies": {"in the gap's lower half": "HSE06, DD-r²SCAN, HISS and r²SCAN"}, "the_lower_barrier_on_the_curves_is": {"the hole's": "HSE06, DD-r²SCAN, HISS and r²SCAN"}, "the_electron's_capture_is": {"inverted": "HSE06, DD-r²SCAN, HISS and r²SCAN"}, "the_hole's_capture_is": {"inverted": "HSE06, DD-r²SCAN and HISS", "not inverted": "r²SCAN"}, "range_of_λ_among_the_hybrids_as_percent_of_its_mean": 5}, "atoms_in_HSE06": {"orbital_that_takes_the_carrier": "By Löwdin's projections at x = 0.5 and one k-point, which can make like atoms differ, it has 30% on S1 (mostly p), 18% on As1 (mostly p), 9% on C2 (mostly p), 9% on C1 (mostly p) and 9% on C3 (mostly p), and 3% on the half of the atoms that is furthest from the defect.", "bonds_and_near_distances_that_change_most_Å_from_+3_to_+2": ["As1–S1 2.007 → 2.048", "C2–C10 1.543 → 1.522", "C3–C9 1.543 → 1.522", "C3–C11 1.543 → 1.522", "C1–C8 1.543 → 1.522", "C2–C7 1.543 → 1.522"], "columns": "atom | place at x = 0, in Å from the defect's middle | move to x = 1, in Å | moments at x = 0 and 1, in μB", "nearest_atoms": ["As1 | -0.58 0.58 0.58 | 0.09 -0.09 -0.09 | 0.00 0.06", "S1 | 0.58 -0.58 -0.58 | 0.11 -0.11 -0.11 | 0.00 0.34", "C1 | -0.53 -1.47 -1.47 | -0.05 0.00 0.00 | 0.00 0.09", "C2 | 1.47 0.53 -1.47 | 0.00 0.05 0.00 | 0.00 0.09", "C3 | 1.47 -1.47 0.53 | 0.00 0.00 0.05 | 0.00 0.09", "C4 | 0.62 1.48 1.48 | -0.02 -0.01 -0.01 | 0.00 0.01", "C5 | -1.48 1.48 -0.62 | 0.01 -0.01 0.02 | 0.00 0.01", "C6 | -1.48 -0.62 1.48 | 0.01 0.02 -0.01 | 0.00 0.01", "C7 | 2.28 1.36 -0.45 | 0.00 0.02 0.00 | 0.00 0.01", "C8 | -1.36 -0.45 -2.28 | -0.02 0.00 0.00 | 0.00 0.01", "C9 | 0.45 -2.28 1.36 | 0.00 0.00 0.02 | 0.00 0.01", "C10 | 0.45 1.36 -2.28 | 0.00 0.02 0.00 | 0.00 0.01", "C11 | 2.28 -0.45 1.36 | 0.00 0.00 0.02 | 0.00 0.01"]}, "curves_in_HSE06": {"columns": "x | Q in u½Å | the cell's energy in eV above its own minimum, of As_C–S_C(+3) | of As_C–S_C(+2). Brackets mark a point that the curve leaves out, as one charge's electrons are changing their state there or before it, and a dash one that wasn't obtained.", "points": ["-1.87 | -3.45 | 2.599 | –", "-1.38 | -2.55 | 1.403 | –", "-0.91 | -1.69 | 0.607 | –", "-0.46 | -0.84 | 0.148 | (1.232)", "0.00 | 0.00 | 0.000 | 0.747", "0.25 | 0.46 | 0.043 | 0.431", "0.50 | 0.92 | 0.167 | 0.195", "0.75 | 1.39 | 0.368 | 0.049", "1.00 | 1.85 | 0.638 | 0.000", "1.42 | 2.63 | 1.236 | 0.144", "1.86 | 3.44 | 2.025 | 0.600", "2.32 | 4.28 | 3.010 | 1.395", "2.81 | 5.18 | 4.264 | 2.591"]}, "host_crystal": {"primitive_cell_Å": ["0.0000 1.7799 -1.7799", "-1.7799 -1.7799 0.0000", "0.0000 1.7799 1.7799"], "supercell_matrix": [[-3, 0, 3], [-3, 0, -3], [-3, -6, -3]], "nearest_image_Å": 10.7, "means_over_directions_in_r²SCAN": {"optical_permittivity": 5.78, "static_permittivity": 5.78}, "masses_of_one_band_and_valley_in_HSE06": {"electron": {"density_of_states": 0.48, "harmonic_mean": 0.37}, "hole": {"density_of_states": 0.61, "harmonic_mean": 0.33}}}, "notes_on_the_results": {"notes_with_values_in_HSE06_unless_they_name_another_method": ["In the search for starts this pair at +3 and +2 lay above its separated parts at every Fermi level, so there it isn't bound, and would last only while they can't move.", "In HSE06, DD-r²SCAN, HISS and r²SCAN the charge correction of As_C–S_C(+3) is large or fits poorly, so the level is less sure."]}, "run_times": ["HSE06 relaxation and search for lower electronic states in our DFT code, 3 runs (216 atoms): 25 to 28 s each on one H100.", "HSE06 in our DFT code: both charges' relaxations, the points of both curves, and the searches for lower electronic states (216 atoms): 214 s on one H100.", "HSE06 relaxation of the perfect supercell, and band edges in the primitive cell, in our DFT code (216 atoms): 9 s on one H200.", "HSE06 electron–phonon couplings with the band edges in our DFT code (216 atoms): 116 s on one H100.", "DD-r²SCAN in our DFT code: both charges' relaxations, the points of both curves, and the searches for lower electronic states (216 atoms): 204 s on one H100.", "DD-r²SCAN relaxation of the perfect supercell, and band edges in the primitive cell, in our DFT code (216 atoms): 15 s on one H200.", "HISS in our DFT code: both charges' relaxations, the points of both curves, and the searches for lower electronic states (216 atoms): 233 s on one H100.", "HISS relaxation of the perfect supercell, and band edges in the primitive cell, in our DFT code (216 atoms): 27 s on one H200.", "r²SCAN in our DFT code: both charges' relaxations, the points of both curves, and the searches for lower electronic states (216 atoms): 959 s on 32 vCPUs (AMD EPYC 9755).", "r²SCAN relaxation of the perfect supercell, and band edges in the primitive cell, in our DFT code (216 atoms): 27 s on 32 vCPUs (Intel Xeon)."]}